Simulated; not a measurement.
{"formula": "K2GdF6", "space_group": "P-62m", "property": "refractive index and optical absorption", "method": {"name": "r²SCAN by independent particles, moved to HSE06's gap, without excitons, local fields, phonons or spin–orbit coupling", "program": "dft", "known_error": "Our tests don't cover a spectrum that fails its checks."}, "notes": ["The remaining notes are on the crystal's structure and ground state.", "r²SCAN can choose the wrong magnetic order, or give one to a crystal that really has none."], "caution": "Some of these results are doubtful; see the notes after them.", "structure": {"cell": {"a": 6.609, "c": 3.626}, "sites": [["K", "2c", "1/3", "2/3", 0], ["Gd", "1b", 0, 0, 0.5], ["F", "3f", 0.2299, 0, 0], ["F", "3g", 0.6515, 0, 0.5]], "relaxed_in": "r²SCAN", "starting_structure": "a calculated one from the Alexandria database"}, "values": {"refractive_index_at_589_nm": null, "onset_of_direct_absorption_at_1_per_μm_eV": null}, "ground_state": {"method": "r²SCAN", "program": "dft", "energy_above_hull_meV_per_atom": 57, "magnetic_order": "antiferromagnetic", "kind_of_order_is_decided_in_this_method": false}, "notes_on_the_results": {"notes": ["The unshifted direct gap is under 0.15 eV. The dipoles grow as one over that gap, and a shift doesn't shrink them, so the absorption near the edge can be far too high. So none of the figures in these notes is given as a value.", "Optical spectrum by independent particles, in the DFT code with r²SCAN, without excitons, local fields, phonons or spin–orbit coupling. Every transition is moved up by 0.52 eV, which makes the least direct gap 0.65 eV, as in HSE06. The band gap in HSE06 is 0.61 eV, and without phonons nothing is absorbed between the two.", "The transition across r²SCAN's least direct gap is weak: its Kane energy 2|p|²/m is 0.01 eV, as a mean over polarisations (0.00 across c and 0.04 along c). Both ends of the gap are degenerate there, and the Kane energy is for one state at one end, summed over those at the other. If their numbers differ, that one state is at the end with fewer. No transition at that point up to 3.0 eV higher has a mean Kane energy of 1 eV. But absorption is strong just above that gap, from transitions at other k-points, so this one doesn't describe the edge, which is given no Kane energy.", "Averaged over polarisations, absorption reaches 1 per μm (10⁴ cm⁻¹) at 0.65 eV, which is 0.04 eV above the band gap of 0.61 eV, and 10 per μm at 0.66 eV. At 589 nm (2.10 eV) it is 1.6 per μm.", "Up to 8 eV, the mean ε₂, smoothed by 0.1 eV, has peaks of 20 at 0.7 eV, 8.8 at 1.1 eV and 0.29 at 7.6 eV.", "With the ions held, the mean permittivity is 9.22 in the static limit, for a long-wave index of 3.04 and a birefringence of 1.576. At 589 nm the mean refractive index is 0.63 (0.88 across c and 0.03 along c), with a birefringence of 0.869. That photon's energy lies above the direct gap, so the index there is the real part of a complex one, and can change fast with the wavelength. The mean index rises by 0.8273 from 656 to 486 nm, for an Abbe number of -0.4, which doesn't count, since the crystal absorbs at or near those wavelengths.", "Sunlight (AM1.5G) offers 61.7 mA/cm² above the band gap of 0.61 eV, of which a film 500 nm thick on a mirror, with no reflection at its front, absorbs 56.3. With only the radiative loss of a perfect absorber with that gap, the film's efficiency would be 17.7%.", "The shift exceeds the gap that it corrects, so the strength of the absorption near the edge is uncertain. In a magnet one shift for all transitions is crude, and those within an ion's own shell, which colour many such crystals, are missing. Its magnetic order, with its orbitals, has less symmetry than the given structure, and so adds to any difference between polarisations. Domains, or warmth, would average that part out. r²SCAN misplaces the f levels of Gd, so the transitions from or to them are unreliable.", "The order of its spins splits polarisations that the given structure makes alike, so the spread of the onsets is unsure, and the birefringence may owe something to that order.", "The remaining notes are on the crystal's structure and ground state.", "Learned potentials relaxed some other structures of this formula and put them higher, and DFT didn't calculate them, so one may still be lower.", "The magnetic order is undecided, since the lowest states are too close to rank with confidence.", "In its magnetic order, a distortion shifts atoms by up to 0.07 Å, which is averaged out in the structure that is given.", "In r²SCAN, a gap as narrow as this crystal's is often half the real one, or less."]}, "run_times": {"this_property": ["HSE06 single point with band energies, 3 runs (36 atoms, 18 k-points, spin-polarised): from 1.7 min (bands at 4 k-points) to 3.4 min (bands at 8 k-points) on 32 vCPUs, summing to 8.0 min.", "PBEsol+U single point, 2 runs (36 atoms, 9 k-points, spin-polarised): 38 to 49 s each on 4 vCPUs (Intel Xeon).", "PBEsol+U search for the lowest filling of the orbitals (36 atoms, 9 k-points, spin-polarised, light settings): 3.4 min on 4 vCPUs (Intel Xeon).", "r²SCAN single point with independent-particle optics (36 atoms, 256 k-points, 318 bands, k·p interpolation between the k-points, spin-polarised): 6.7 min on 16 vCPUs (AMD EPYC).", "r²SCAN single point with independent-particle optics (36 atoms, 256 k-points, 1 k-point for the optics, 90 empty bands, spin-polarised): 17 min on 16 vCPUs (Intel Xeon).", "Together these used 11 vCPU-hours."]}}